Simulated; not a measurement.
{"formula": "Na2Li(NH2)3", "space_group": "P4_2/m", "property": "point defect", "of": {"defect": "interstitial Li"}, "method": {"name": "DD-RSH-CAM supercell at one k-point, with the atoms held where r²SCAN left them after a search in PBEsol, and corrected for its size", "program": "VASP 6.6.1, with our DFT code for the band gap and the permittivities, and pydefect 0.10.1 for the correction"}, "notes": ["Charges from +1 to −1 were calculated, in a supercell of 96 atoms whose images lie 8.8 Å apart. There, at one mean-value k-point, away from Γ, VASP relaxed six defect structures with PBEsol, and then, with r²SCAN, the best at each charge that the defect held. A relaxation stops, often at its first step in the second functional, once it is predicted to gain under 4 meV more in the first or 8 meV in the second, and that gain is counted. One that runs out of steps may have up to 50 meV left. The size correction (after Kumagai and Oba) uses a static permittivity of 14.7 to 16.1 by axis.", "Only its likeliest places were calculated, so a lower one may have been missed. Only the nearest neighbours are listed, so longer bonds may be left out.", "A shallow level's depth isn't the hybrid's own, since the model takes its mass and permittivity from the study in r²SCAN.", "The remaining notes are on the crystal's structure and ground state.", "The gap in r²SCAN is typically 20 to 30% too narrow, by our tests."], "caution": "Some of these results are doubtful; see the notes after them.", "structure": {"cell": {"a": 6.2, "c": 10.866}, "sites": [["Na", "2a", 0, 0, 0], ["Na", "2f", 0.5, 0.5, 0.25], ["Na", "4i", 0, 0.5, 0.1425], ["Li", "4j", 0.3578, 0.3473, 0], ["N", "4j", 0.2742, 0.6607, 0], ["N", "8k", 0.2015, 0.7236, 0.3389], ["H", "8k", 0.0557, 0.6554, 0.3586], ["H", "8k", 0.1652, 0.1627, 0.2266], ["H", "8k", 0.2432, 0.3082, 0.4263]], "relaxed_in": "r²SCAN", "starting_structure": "a calculated one from the Materials Project"}, "values": {"host_band_gap_eV": 6.19, "stable_charges": [1, 0], "transition_levels": [{"charges": "+1/0", "above_valence_band_eV": 6.17, "below_conduction_band_eV": 0.03, "kind": "shallow donor"}]}, "ground_state": {"method": "r²SCAN", "program": "our DFT code", "energy_above_hull_meV_per_atom": 0, "magnetic_order": "none"}, "notes_on_the_results": {"notes": ["VASP then ran DD-RSH-CAM on two of the defect's structures and on the perfect cell, with the atoms held. Those are the states that were stable in r²SCAN or might become so, and the hybrid hasn't tested any other charge. The valence-band top is the perfect cell's highest level, moved by r²SCAN's step from its k-point to the true top, and the gap of 6.2 eV is DD-RSH-CAM's by our DFT code. DD-RSH-CAM's share of exact exchange falls from 100% at short range to 38% at long range, which is the inverse of the crystal's electronic permittivity, and is half way between at 0.4 Å.", "As the Fermi level rises through the gap, the defect's charge goes from +1 to 0. (+1/0) is shallow: no deeper state of its electron was found, and a hydrogen-like model with a calculated band mass of 0.47 free-electron masses binds it by roughly 0.026 eV. No negative state was found to be stable in the gap.", "Counting from the valence-band top, the study from r²SCAN's energies, in HSE06's gap of 4.0 eV, has (+1/0) shallow, about 0.026 eV from the conduction-band bottom by a hydrogen-like model.", "At a charge of +1, it has 4 N at 2.02 to 2.10 Å, 1 Li at 2.04 Å and 2 Na at 2.40 Å.", "In DD-RSH-CAM some of the charge is in a band at a charge of 0, so that state is left out.", "These further numbers aren't settled. A state at a charge of 0 isn't counted, since some of the charge is in a band. If it is counted, then by DD-RSH-CAM's own states, at +1 and 0, (+1/0) lies 0.24 eV below the conduction-band bottom. The energy of so spread an electron depends on the cell. At its one k-point, the perfect crystal's lowest empty level lies 0.63 eV above the conduction-band bottom, and the electron gains up to 0.70 eV by exchange with itself."], "on_the_method": {"known_error": "This sort of defect wasn't checked systematically, but donors' levels deeper than 0.1 eV were 0.4 eV from measured ones on average, and anion vacancies' 0.2 eV."}}, "run_times": {"this_property": ["Our DFT code, r²SCAN DFPT permittivity and Born charges with their ground state (48 atoms, 36 k-points, further k-points of its own for the field's response): 22 s on 16 vCPUs (Intel Xeon).", "Our DFT code, RPA@r²SCAN dielectric matrix at one q-point with its ground state (48 atoms, 2 k-points, 1,742 empty bands, 150 eV screening cutoff): 1.9 min on 16 vCPUs (Intel Xeon).", "Our DFT code, DD-RSH-CAM single point (48 atoms, 18 k-points): 97 s on 16 vCPUs (Intel Xeon).", "Our DFT code, DD-RSH-CAM's screened stand-in single point with band energies (48 atoms, 18 k-points, bands at 1 k-point): 1.8 min on 16 vCPUs (Intel Xeon).", "Our DFT code, r²SCAN single point (48 atoms, 36 k-points): 14 s on 4 vCPUs (Intel Xeon).", "Our DFT code, HSE06 single point with band energies (48 atoms, 18 k-points, bands at 1 k-point): 89 s on 16 vCPUs (Intel Xeon).", "Our DFT code, r²SCAN single point with band energies (48 atoms, 75 k-points, bands at 4 k-points): 7 s on 16 vCPUs (Intel Xeon).", "Our DFT code, r²SCAN DFPT Γ-point phonons, permittivity and Born charges with their ground state (48 atoms, 36 k-points, further k-points of its own for the field's response): 76 s on 16 vCPUs (AMD EPYC).", "pydefect, finite-size charge corrections, 7 runs: 2 to 3 s each on 4 vCPUs, summing to 15 s.", "Its runs, timed or not, include those on the perfect crystal, and the semilocal search for the defect's structures."]}}